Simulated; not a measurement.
{"formula": "KAcS2", "space_group": "R-3m", "property": "refractive index and optical absorption", "method": {"name": "r²SCAN+rVV10 by independent particles, moved to HSE06's gap, without excitons, local fields, phonons or spin–orbit coupling", "program": "dft", "known_error": "In our tests on 54 crystals with direct gaps over 1.2 eV, it missed the refractive index measured below the gap by 3% on average, while Abbe numbers were about a quarter too high, and absorption near the edge was often only half the measured."}, "notes": ["The onsets share the error of HSE06's gap. In our tests on 150 semiconductors to which it gave 1 to 4 eV, HSE06 missed the measured gap by 0.3 eV on average, and was up to about 1 eV too narrow in ionic ones.", "Coordinates of k are in the reciprocal axes of the conventional cell.", "The remaining notes are on the crystal's structure and ground state.", "The gap in r²SCAN+rVV10 is typically 20 to 30% too narrow, by our tests."], "caution": "Some of these results are doubtful; see the notes after them.", "values": {"refractive_index_at_long_wavelengths": 2.07, "electronic_permittivity": 4.28, "refractive_index_at_589_nm": 2.15, "refractive_index_at_589_nm_by_polarisation": {"across c": 2.19, "along c": 2.07}, "birefringence_at_long_wavelengths": 0.094, "birefringence_at_589_nm": 0.112, "abbe_number": 18, "onset_of_direct_absorption_at_1_per_μm_eV": 3.92, "onset_above_band_gap_eV": 0.15, "onset_of_direct_absorption_at_10_per_μm_eV": 4.05, "direct_absorption_at_589_nm_per_μm": 0, "efficiency_of_an_ideal_solar_cell_0.5_μm_thick_by_direct_absorption_percent": 0.1}, "structure": {"cell": {"a": 4.41, "c": 21.858}, "sites": [["K", "3a", 0, 0, 0], ["Ac", "3b", 0, 0, 0.5], ["S", "6c", 0, 0, 0.2395]], "relaxed_in": "r²SCAN+rVV10", "starting_structure": "a calculated one from the Alexandria database"}, "ground_state": {"method": "r²SCAN+rVV10", "program": "dft", "energy_above_hull_meV_per_atom": 0, "magnetic_order": "none"}, "notes_on_the_results": {"notes": ["Every transition is moved up by 0.62 eV, which makes the least direct gap 3.92 eV, as in HSE06. The band gap in HSE06 is 3.77 eV, and without phonons nothing is absorbed between the two.", "The transition across r²SCAN+rVV10's least direct gap, at the zone-boundary point k = (0, 0.5, 1), is allowed: its Kane energy 2|p|²/m is 1.56 eV, as a mean over polarisations (2.3 across c and 0.00 along c). Another strong transition lies only 0.06 eV higher, and isn't counted.", "The polarisations' onsets lie close together: their spread, from where one reaches 1 per μm to where all do, is 0.05 eV.", "Up to 11 eV, the mean ε₂, smoothed by 0.1 eV, has peaks of 3.9 at 5.0 eV, 7.1 at 7.2 eV and 3.9 at 10.0 eV.", "Spin–orbit coupling, which is left out, narrows the least direct gap by 0.13 eV, and may move the onsets by as much."]}, "run_times": {"this_property": ["HSE06 single point with band energies (4 atoms, 49 k-points, bands at 4 k-points): 16 s on 16 vCPUs (AMD EPYC).", "r²SCAN+rVV10 single point with independent-particle optics, 2 runs (4 atoms, 196 k-points): 8 s (1 k-point for the optics, 22 empty bands) and 2.1 min (35 empty bands, k·p interpolation between the k-points) on 4 vCPUs (AMD EPYC).", "Together these used 13 vCPU-minutes."]}}